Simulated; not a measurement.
{"capacitor": "A film of tetragonal (P4mm) KNbO₃ (001), 16 cation planes thick, ending in NbO₂ below and KO above, at the polar bulk's lattice, between Ni-ended NiAl(001) electrodes", "model": "It's a periodic stack at 0 K, which starts as one domain with abrupt, coherent interfaces, though the search may move their outermost anions. One slab of the electrode joins the film's top to the next image's bottom, which shorts the capacitor. The cell's area is 15.8 Å², each plane has 1 of the film's cations, and the electrodes are strained onto it. All but three planes at each face of the film move sideways as one, so in its middle the octahedra can't tilt, nor the film polarise in its plane. Each electrode is centred on the fourfold axis of a simple perovskite's cell, and the stack is held to whatever symmetry it has.", "method": "Plane-wave PAW DFT in VASP 6.6.1 at 520 eV, with 9 irreducible k-points, Gaussian smearing of 0.15 eV and no spin. For each face the learned potential PET-MAD proposed structures, from the registries that keep a simple perovskite's fourfold axis, at one orientation of the electrode. The whole stack's atoms and its third cell vector were then relaxed in r²SCAN+rVV10, with PET-MAD proposing the steps. Every other method is a single point on that structure. A barrier is the distance from the Fermi level to the film's band edge, extrapolated to its outermost cations along the straight line of the electrostatic potential at its middle's atoms, whose slope is the field. In a polar (001) fluorite that line is fitted with a tail from each face, which falls to 31% a plane, so its field is the one that the middle would have without the faces' distortions. r²SCAN+rVV10's edges are those of a crystal that repeats the film's middle, on a Γ-centred mesh and without spin–orbit coupling. Each other method's edges are those, moved by its difference from r²SCAN+rVV10 in the bulk. r²SCAN+rVV10, PBEsol, LDA and RPBE, whose gaps are too small, are each self-consistent in the whole stack. The values with HSE06's edges keep r²SCAN+rVV10's potential and Fermi level in the stack. The polarisation is the Berry phase of the crystal that repeats the middle, and the displacement field adds the electrons' response to the film's field, by PBEsol's optical permittivity. A layer's offset is null where it lacks a fifth or more of the bulk's anions. A contact is a pair within 1.2 times the sum of its covalent radii, and isn't a bond where anions lie between two metals.", "known_errors": "These ideal interfaces miss our marks against measured ones, which are rough, oxidised and full of defects. Our 52 barriers with HSE06's edges are a mean of 0.6 eV (28%) off, counting three that we couldn't calculate as wholly wrong, and their changes between electrodes 0.47 eV (94%), with 71% of signs right. In GaN the Fermi level always came out too near the valence band, by up to 1.2 eV. In our own tests, HSE06 in the whole stack differed from its edges alone by a mean of 0.15 eV, and by up to 0.7 (25%). An electrode twice as thick moved two stacks' barriers by up to 0.07 eV (3%), and Quantum ESPRESSO matched VASP's PBEsol barriers to a mean of 0.01 eV (under 1%). The barriers' changes on switching also miss our mark. Eight are a mean of 0.7 eV (130%) from measured ones, which is worse than guessing no change. SrRuO₃'s screening length on BaTiO₃ is 2.1 and 3.4 times two measured ones. An electrode twice as thick moved two stacks' changes by 0.05 eV (14 and 10%). Faces of nearly the same energy can have very different barriers, and the search can miss a lower one. Between HfO₂, Hf₀.₅Zr₀.₅O₂ and ZrO₂ on one electrode, beyond the usual shift between those films, 30% of the barriers differed by over 0.25 eV (14% of their mean), and the worst by 2.5 eV, which can reverse the change on switching. So such a difference may come from the face that was found, and not from the film or electrode.", "numerical_checks": {"polarised_upwards": "The relaxation took 7 DFT points, and left a largest force of 0.028 eV/Å. A single point with spin kept some moments, but changed the energy by under 0.005 eV a cell, which is too little to tell whether the stack is magnetic. A finer k-mesh moves PBEsol's barriers by up to 0.134 eV (8.6% of its gap), and the voltage across the film from -0.110 to -0.050 V (by 54%).", "polarised_downwards": "The relaxation took 9 DFT points, and left a largest force of 0.027 eV/Å. A single point with spin ended with moments of up to 0.31 µB, on Ni, and an energy 0.006 eV a cell lower. A finer k-mesh moves PBEsol's barriers by up to 0.132 eV (8.5% of its gap), and the voltage across the film from -0.116 to -0.011 V (by 90%). Spin moves r²SCAN+rVV10's barriers by up to 0.004 eV (0.2% of its gap), and the voltage across the film from -0.160 to -0.157 V (by 2%)."}, "doubts": ["Some of these results are doubtful; see the notes after them."], "the_film's_bulk": {"lattice": "stress-free", "atoms_in_its_cell": 5, "that_cell's_r²SCAN+rVV10_edges_A": [3.97, 3.97, 4.063], "angles_deg": [90.0, 90.0, 90.0], "gaps_eV": {"r²SCAN+rVV10": 1.98, "PBEsol": 1.55, "LDA": 1.53, "RPBE": 1.64, "TASK": 2.44, "HSE06": 2.91}, "the_polar_phase's_r²SCAN+rVV10_polarisation_across_the_film_uC_per_cm2": 37.8, "its_PBEsol_optical_permittivity": 5.02}, "the_electrodes": {"crystal": "CsCl-type NiAl", "face": "Ni-ended NiAl(001)", "r²SCAN+rVV10_bulk_a_b_c_A": [2.857, 2.857, 2.857], "principal_strains_to_fit_the_film_percent": [-1.7, -1.7], "atomic_planes": 7, "atoms_in_its_first_plane": {"Ni": 2}}, "polarised_upwards": {"outcome": "It stays polar, with 95% of the bulk's polarisation across its middle.", "between_the_outermost_cation_planes_A": 30.11, "barriers_at_the_bottom_and_top_eV": {"r²SCAN+rVV10": {"for_electrons": [-0.09, -0.22], "for_holes": [2.07, 2.21]}, "PBEsol": {"for_electrons": [-0.14, -0.25], "for_holes": [1.69, 1.8]}, "LDA": {"for_electrons": [-0.14, -0.25], "for_holes": [1.67, 1.77]}, "RPBE": {"for_electrons": [-0.12, -0.24], "for_holes": [1.76, 1.88]}, "PBEsol_on_a_finer_k-mesh": {"for_electrons": [-0.06, -0.11], "for_holes": [1.61, 1.66]}}, "r²SCAN+rVV10_in_the_middle": {"upward_polarisation_of_its_structure_at_no_field_uC_per_cm2": 36.0, "upward_displacement_field_uC_per_cm2": 35.8, "strain_across_the_film_percent": -0.1}, "r²SCAN+rVV10_cation_planes_from_the_bottom": {"height_A": [0.0, 2.0, 4.08, 6.05, 8.14, 10.1, 12.2, 14.16, 16.25, 18.22, 20.31, 22.27, 24.36, 26.3, 28.41, 30.11], "cations'_offset_above_their_layer's_anions_A": [0.11, 0.12, 0.15, 0.11, 0.15, 0.1, 0.15, 0.1, 0.15, 0.1, 0.15, 0.1, 0.15, 0.08, 0.16, -0.18], "that_offset_in_the_bulk_A": [0.16, 0.11, 0.16, 0.11, 0.16, 0.11, 0.16, 0.11, 0.16, 0.11, 0.16, 0.11, 0.16, 0.11, 0.16, 0.11], "states_at_the_Fermi_level_per_eV_and_cation": [0.23, 0.0031, 0.017, 0.00023, 0.0062, 0.00013, 0.0092, 0.00019, 0.014, 0.00028, 0.02, 0.0004, 0.029, 0.0014, 0.18, 0.027], "cations'_mean_Bader_charge_e": [2.58, 0.84, 2.84, 0.83, 2.85, 0.83, 2.85, 0.83, 2.85, 0.83, 2.85, 0.83, 2.84, 0.83, 2.8, 0.78]}, "r²SCAN+rVV10_interfaces": {"bottom": {"outermost_cations_to_the_electrode's_first_plane_A": 2.03, "that_plane's_buckling_A": 0.0, "outermost_non-metals'_heights_beyond_those_cations_A": {"O": [0.1, 0.11]}, "contacts_from_the_film_to_the_electrode": [{"pair": "O–Ni", "per_nm2": 12.7, "shortest_and_mean_A": [1.92, 1.92]}, {"pair": "Nb–Ni", "per_nm2": 25.4, "shortest_and_mean_A": [2.83, 2.84]}, {"pair": "Nb–Al", "per_nm2": 6.3, "shortest_and_mean_A": [3.37, 3.37]}], "Bader_charge_of_the_electrode's_nearer_half_e_per_nm2": 1.12, "outermost_non-metals'_mean_Bader_charges_e": {"O": -1.2}, "search": "Of 4 structures relaxed on PET-MAD, no other was distinct and low enough to try in DFT."}, "top": {"outermost_cations_to_the_electrode's_first_plane_A": 2.35, "that_plane's_buckling_A": 0.34, "outermost_non-metals'_heights_beyond_those_cations_A": {"O": [0.18]}, "contacts_from_the_film_to_the_electrode": [{"pair": "O–Ni", "per_nm2": 6.3, "shortest_and_mean_A": [2.0, 2.0]}, {"pair": "K–Ni", "per_nm2": 31.7, "shortest_and_mean_A": [2.51, 3.34]}], "Bader_charge_of_the_electrode's_nearer_half_e_per_nm2": 0.69, "outermost_non-metals'_mean_Bader_charges_e": {"O": -1.16}, "search": "Of 4 structures relaxed on PET-MAD, no other was distinct and low enough to try in DFT."}}, "r²SCAN+rVV10_structure": {"formula": "Nb8O24K8Ni8Al6", "cell_A": [[3.97, 0.0, 0.0], [0.0, 3.97, 0.0], [0.0, 1.985, 43.077]], "atoms_x_y_z_A": "Ni 0.00 1.98 -4.81; Ni 1.98 0.00 -4.81; Al 0.00 0.00 -3.38; Al 1.98 1.98 -3.37; Ni 0.00 1.98 -2.03; Ni 1.98 0.00 -2.02; O 0.00 1.98 -0.11; O 1.98 0.00 -0.10; Nb 1.98 1.98 0.00; O 1.98 1.98 1.88; K 0.00 0.00 2.00; O 1.98 0.00 3.92; O 0.00 1.98 3.92; Nb 1.98 1.98 4.08; O 1.98 1.98 5.94; K 0.00 0.00 6.05; O 1.98 0.00 7.98; O 0.00 1.98 7.98; Nb 1.98 1.98 8.14; O 1.98 1.98 10.00; K 0.00 0.00 10.10; O 1.98 0.00 12.04; O 0.00 1.98 12.04; Nb 1.98 1.98 12.20; O 1.98 1.98 14.06; K 0.00 0.00 14.16; O 1.98 0.00 16.10; O 0.00 1.98 16.10; Nb 1.98 1.98 16.25; O 1.98 1.98 18.12; K 0.00 0.00 18.22; O 1.98 0.00 20.16; O 0.00 1.98 20.16; Nb 1.98 1.98 20.31; O 1.98 1.98 22.17; K 0.00 0.00 22.27; O 1.98 0.00 24.21; O 0.00 1.98 24.21; Nb 1.98 1.98 24.36; O 1.98 1.98 26.22; K 0.00 0.00 26.30; O 1.98 0.00 28.25; O 0.00 1.98 28.25; Nb 1.98 1.98 28.41; K 0.00 0.00 30.11; O 1.98 1.98 30.29; Ni 1.98 1.98 32.28; Ni 0.00 0.00 32.62; Al 1.98 0.00 33.83; Al 0.00 1.98 33.83; Ni 1.98 1.98 35.31; Ni 0.00 0.00 35.33; Al 1.98 0.00 36.78; Al 0.00 1.98 36.78"}}, "polarised_downwards": {"outcome": "Its polarisation reversed.", "between_the_outermost_cation_planes_A": 30.1, "barriers_at_the_bottom_and_top_eV": {"r²SCAN+rVV10": {"for_electrons": [0.02, -0.14], "for_holes": [1.96, 2.12]}, "PBEsol": {"for_electrons": [-0.07, -0.18], "for_holes": [1.62, 1.73]}, "LDA": {"for_electrons": [-0.18], "for_holes": [1.6, 1.7]}, "RPBE": {"for_electrons": [-0.05, -0.16], "for_holes": [1.69, 1.81]}, "PBEsol_on_a_finer_k-mesh": {"for_electrons": [-0.04, -0.05], "for_holes": [1.59, 1.6]}, "r²SCAN+rVV10_with_spin": {"for_electrons": [0.02, -0.14], "for_holes": [1.96, 2.12]}}, "r²SCAN+rVV10_in_the_middle": {"upward_polarisation_of_its_structure_at_no_field_uC_per_cm2": 35.8, "upward_displacement_field_uC_per_cm2": 35.6, "strain_across_the_film_percent": -0.2}, "r²SCAN+rVV10_cation_planes_from_the_bottom": {"height_A": [0.0, 2.0, 4.06, 6.02, 8.11, 10.07, 12.16, 14.12, 16.22, 18.18, 20.27, 22.23, 24.33, 26.28, 28.4, 30.1], "cations'_offset_above_their_layer's_anions_A": [0.09, 0.12, 0.15, 0.1, 0.15, 0.1, 0.15, 0.1, 0.15, 0.1, 0.15, 0.1, 0.15, 0.08, 0.17, -0.17], "that_offset_in_the_bulk_A": [-0.16, -0.11, -0.16, -0.11, -0.16, -0.11, -0.16, -0.11, -0.16, -0.11, -0.16, -0.11, -0.16, -0.11, -0.16, -0.11], "states_at_the_Fermi_level_per_eV_and_cation": [0.2, 0.0029, 0.013, 0.00017, 0.0014, 1.8e-05, 0.00061, 1.4e-05, 0.001, 2.8e-05, 0.0024, 8.3e-05, 0.0085, 0.00091, 0.15, 0.026], "cations'_mean_Bader_charge_e": [2.57, 0.83, 2.84, 0.83, 2.85, 0.83, 2.85, 0.83, 2.85, 0.83, 2.85, 0.83, 2.85, 0.83, 2.8, 0.78]}, "r²SCAN+rVV10_interfaces": {"bottom": {"outermost_cations_to_the_electrode's_first_plane_A": 2.01, "that_plane's_buckling_A": 0.0, "outermost_non-metals'_heights_beyond_those_cations_A": {"O": [0.09, 0.1]}, "contacts_from_the_film_to_the_electrode": [{"pair": "O–Ni", "per_nm2": 12.7, "shortest_and_mean_A": [1.91, 1.91]}, {"pair": "Nb–Ni", "per_nm2": 25.4, "shortest_and_mean_A": [2.82, 2.82]}, {"pair": "Nb–Al", "per_nm2": 6.3, "shortest_and_mean_A": [3.35, 3.35]}], "Bader_charge_of_the_electrode's_nearer_half_e_per_nm2": 1.12, "outermost_non-metals'_mean_Bader_charges_e": {"O": -1.2}, "search": "Of 4 structures relaxed on PET-MAD, no other was distinct and low enough to try in DFT."}, "top": {"outermost_cations_to_the_electrode's_first_plane_A": 2.36, "that_plane's_buckling_A": 0.34, "outermost_non-metals'_heights_beyond_those_cations_A": {"O": [0.17]}, "contacts_from_the_film_to_the_electrode": [{"pair": "O–Ni", "per_nm2": 6.3, "shortest_and_mean_A": [2.02, 2.02]}, {"pair": "K–Ni", "per_nm2": 31.7, "shortest_and_mean_A": [2.52, 3.35]}], "Bader_charge_of_the_electrode's_nearer_half_e_per_nm2": 0.64, "outermost_non-metals'_mean_Bader_charges_e": {"O": -1.16}, "search": "Of 4 structures relaxed on PET-MAD, no other was distinct and low enough to try in DFT."}}, "r²SCAN+rVV10_structure": {"formula": "K8O24Nb8Ni8Al6", "cell_A": [[3.97, 0.0, 0.0], [0.0, 3.97, 0.0], [0.0, 1.985, 43.074]], "atoms_x_y_z_A": "Al 1.98 1.98 -6.28; Al 0.00 0.00 -6.28; Ni 0.00 1.98 -4.80; Ni 1.98 0.00 -4.79; Al 0.00 0.00 -3.36; Al 1.98 1.98 -3.35; Ni 0.00 1.98 -2.01; Ni 1.98 0.00 -2.01; O 0.00 1.98 -0.10; O 1.98 0.00 -0.09; Nb 1.98 1.98 0.00; O 1.98 1.98 1.88; K 0.00 0.00 2.00; O 1.98 0.00 3.91; O 0.00 1.98 3.91; Nb 1.98 1.98 4.06; O 1.98 1.98 5.92; K 0.00 0.00 6.02; O 1.98 0.00 7.96; O 0.00 1.98 7.96; Nb 1.98 1.98 8.11; O 1.98 1.98 9.97; K 0.00 0.00 10.07; O 1.98 0.00 12.01; O 0.00 1.98 12.01; Nb 1.98 1.98 12.16; O 1.98 1.98 14.03; K 0.00 0.00 14.12; O 1.98 0.00 16.06; O 0.00 1.98 16.06; Nb 1.98 1.98 16.22; O 1.98 1.98 18.08; K 0.00 0.00 18.18; O 1.98 0.00 20.12; O 0.00 1.98 20.12; Nb 1.98 1.98 20.27; O 1.98 1.98 22.14; K 0.00 0.00 22.23; O 1.98 0.00 24.18; O 0.00 1.98 24.18; Nb 1.98 1.98 24.33; O 1.98 1.98 26.20; K 0.00 0.00 26.28; O 0.00 1.98 28.23; O 1.98 0.00 28.24; Nb 1.98 1.98 28.40; K 0.00 0.00 30.10; O 1.98 1.98 30.27; Ni 1.98 1.98 32.29; Ni 0.00 0.00 32.63; Al 0.00 1.98 33.83; Al 1.98 0.00 33.84; Ni 1.98 1.98 35.32; Ni 0.00 0.00 35.35"}}, "notes_on_the_results": {"doubts": ["With the film polarised upwards, a finer k-mesh moves PBEsol's barriers by up to 0.134 eV (8.6% of its gap), and the voltage across the film from -0.110 to -0.050 V (by 54%).", "With the film polarised upwards, in r²SCAN+rVV10 a band edge at a face is past the Fermi level, so carriers have spilled into the film and fill its middle. ", "With the film polarised downwards, it didn't keep its starting state throughout. Its polarisation reversed.", "With the film polarised downwards, a finer k-mesh moves PBEsol's barriers by up to 0.132 eV (8.5% of its gap), and the voltage across the film from -0.116 to -0.011 V (by 90%).", "With the film polarised downwards, in r²SCAN+rVV10 a band edge at a face is past the Fermi level, so carriers have spilled into the film. "]}, "run_times": ["r²SCAN+rVV10 relaxation of the film's bulk crystal in VASP (5 atoms): 540 s on 32 vCPUs (AMD EPYC).", "r²SCAN+rVV10, PBEsol, LDA, RPBE, TASK band edges of the film's bulk crystal in VASP (5 atoms): 44 s on 32 vCPUs (AMD EPYC).", "HSE06 band edges of the film's bulk crystal in VASP (5 atoms): 736 s on 32 vCPUs (AMD EPYC).", "r²SCAN+rVV10 Berry phases and PBEsol optical permittivity of the film's bulk crystal in VASP (5 atoms): 486 s on 32 vCPUs (AMD EPYC).", "r²SCAN+rVV10 relaxation of an electrode's bulk crystal in VASP (2 atoms): 205 s on 16 vCPUs (AMD EPYC).", "search for an interface's structure with the learned potential PET-MAD, 4 runs (31 to 32 atoms): 26 to 35 s each on 8 vCPUs (AMD EPYC).", "first relaxation of a capacitor with the learned potential PET-MAD, 2 runs (54 atoms): 10 to 11 s each on 8 vCPUs (Intel Xeon).", "r²SCAN+rVV10 relaxation of a capacitor in VASP, with steps from PET-MAD, 2 runs (54 atoms): 1,652 to 2,732 s each on 32 vCPUs (AMD EPYC, Intel Xeon).", "r²SCAN+rVV10 single point of a capacitor in VASP, with Bader charges by critic2, 2 runs (54 atoms): 542 to 573 s each on 32 vCPUs (AMD EPYC, Intel Xeon).", "PBEsol, LDA, RPBE single points of a capacitor in VASP, 2 runs (54 atoms): 437 to 548 s each on 32 vCPUs (AMD EPYC).", "PBEsol single point of a capacitor in VASP, 2 runs (54 atoms): 302 to 489 s each on 32 vCPUs (AMD EPYC).", "r²SCAN+rVV10 single point of a capacitor with spin in VASP, 2 runs (54 atoms): 1,079 to 1,561 s each on 32 vCPUs (AMD EPYC, Intel Xeon).", "single points of a capacitor in VASP, with no result, 2 runs: 637 to 781 s each on 32 vCPUs (AMD EPYC, Intel Xeon).", "r²SCAN+rVV10 band edges and Berry phase of a crystal that repeats the film's middle in VASP, 2 runs (5 atoms): 91 to 94 s each on 32 vCPUs (AMD EPYC)."]}